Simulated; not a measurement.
{"formula": "CdSiP2", "space_group": "I-42d", "property": "the optical frequencies, with the atoms that move in each", "method": {"name": "lattice dynamics at Γ, starting from the crystal as relaxed in rev-vdW-DF2", "program": "VASP 6.6.1", "run_in": "rev-vdW-DF2", "as_run": ["VASP calculated the vibrations at Γ from displacements in rev-vdW-DF2, for the relaxed crystal."], "in_general": "The harmonic frequencies at the zone centre of the primitive cell are calculated in the ground state's own method and magnetic order, for a metal or an insulator. They leave out the longitudinal shift, anharmonicity and the rest of the zone, so they can't show that a crystal is stable. Against 15 or more crystals' measurements, r²SCAN's and HSE06's highest frequency was typically 2 or 3% off, more if soft. Our DFT code gives the force constants, or VASP the forces on displaced atoms, from which our own scripts take them. The scripts impose the crystal's symmetry and the acoustic sum rule, and find the modes."}, "notes": ["VASP calculated the vibrations at Γ from displacements in rev-vdW-DF2, for the relaxed crystal."], "structure": {"cell": {"a": 5.692, "c": 10.541}, "sites": [["Cd", "4a", 0, 0, 0], ["Si", "4b", 0, 0, 0.5], ["P", "8d", 0.2941, 0.25, 0.125]], "relaxed_in": "rev-vdW-DF2", "starting_structure": "a calculated one from the Open Quantum Materials Database"}, "values": {"lowest_optical_vibration_at_Γ_in_cm⁻¹": 62, "highest_vibration_at_Γ_without_the_longitudinal_shift_in_cm⁻¹": 465}, "notes_on_the_results": {"notes": ["Optical vibrations at Γ in cm⁻¹, each with the element that has the largest share of its kinetic energy: 62 (×2, 81% Cd), 84 (92% Cd), 104 (36% Cd), 148 (×2, 34% P), 239 (×2, 48% P), 277 (×2, 85% P), 289 (100% P), 291 (85% P), 303 (60% P), 313 (100% P), 366 (100% P), 432 (65% Si), 434 (×2, 61% Si), 465 (×2, 53% Si), 465 (55% P). In a polar crystal these are the transverse frequencies.", "Each element's frequency in cm⁻¹, if one of its atoms moved in every primitive cell, all in step, with the other atoms held, as a root mean square over sites and directions: Cd 120, Si 360 and P 314. The root mean square of all the frequencies at Γ, with the three acoustic ones as zero, is 292 cm⁻¹."]}, "run_times": {"this_calculation": ["VASP, rev-vdW-DF2 forces in one displaced cell for Γ phonons, 7 runs (8 atoms, 147 k-points): 85 s to 2.2 min each on 16 vCPUs, summing to 13 min."]}}